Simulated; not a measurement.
{"material": "Bi(0001) on TiSi(210) (FeB structure)", "family": "metal films on silicides and a germanide", "design": {"metal": "Bi(0001)", "substrate": "TiSi(210)"}, "interface": "Bi(0001) on TiSi(210) (FeB structure)", "metal_structure": "α-arsenic", "model": "A clean film on a clean face, at 0 K. It is strained to a common cell with at least six of its atoms to a layer, and never to a smaller one or a multiple of that, even where the two lattices match, so it usually meets the face at many different sites. The work of adhesion is the work to part them, or twice the metal's surface energy if that is less. The contact angle follows from it by the Young–Dupré equation.", "method": "r²SCAN+rVV10 with PAW at 450 eV, in the DFT code. The learned potential PET-MAD searched for the face's reconstruction and the film's placing, and DFT relaxed the lowest that it found, with the ceramic's lower half held and the film's outer layers rigid. There is no dipole correction. Each material's crystal and surface energy, and an insulator's band edges, were calculated once beforehand, and aren't among this design's timed runs.", "check_against_measurements": {"summary": "No measurement of wetting was found for these crystals, so the values are unchecked. On insulating oxides and halides, the same method's changes were 0.73 J/m² off, against 0.84 for predicting none.", "properties": {}}, "warnings": ["There is no spin–orbit coupling, which weakens the bonds of metallic bismuth, and lowers the conduction edge of a compound of lead or bismuth.", "To fit the cell, the film is strained by over 7% in one direction, far more than a thick film would hold. The work to part is that strained film's, while the metal's surface energy, which sets the contact angle and caps the work of adhesion, is the unstrained one."], "work_of_adhesion_J_per_m2": 0.62, "work_to_part_J_per_m2": 0.81, "work_to_part_before_sides_relax_J_per_m2": 0.97, "work_to_part_by_PET_MAD_J_per_m2": 0.56, "contact_angle_degrees": 0, "metal_surface_energy_J_per_m2": 0.31, "ceramic_surface_energy_mean_of_both_faces_J_per_m2": 1.82, "first_layer_above_highest_ceramic_atom_angstrom": 2.36, "first_layer_to_nearest_ceramic_atom": {"Bi–Si": {"least_angstrom": 2.76, "mean_angstrom": 3.16}, "Bi–Ti": {"least_angstrom": 2.93, "mean_angstrom": 3.17}}, "in_the_top_angstrom_of_a_cell_of_the_bare_face": "4 Si and 4 Ti", "area_angstrom2": 145.5, "film_principal_strains": [0.0767, -0.0456], "angle_as_laid_between_film_shortest_in_plane_bond_and_face_shortest_repeat_degrees": 33.1, "k_mesh": [3, 2, 1], "crystals": ["TiSi is indexed in Pnma, with a = 6.490 Å, b = 3.627 Å, c = 4.982 Å, as DFT relaxed it. It started from the Materials Project's entry mp-7092, which PET-MAD relaxed first.", "Bi is indexed in R-3m, with a = 4.521 Å, c = 12.034 Å, as DFT relaxed it. It started from the Crystallography Open Database's entry 9009658, which PET-MAD relaxed first."], "structure_relaxed_by_PET_MAD": {"cell_angstrom": [[-9.734, 0.0, 0.0], [0.0, -14.945, 0.0], [0.0, 0.0, 31.39]], "elements": ["Si", "Si", "Si", "Si", "Si", "Si", "Ti", "Ti", "Ti", "Ti", "Ti", "Ti", "Ti", "Ti", "Ti", "Ti", "Ti", "Ti", "Si", "Si", "Si", "Si", "Si", "Si", "Si", "Si", "Si", "Si", "Si", "Si", "Ti", "Ti", "Ti", "Ti", "Ti", "Ti", "Ti", "Ti", "Ti", "Ti", "Ti", "Ti", "Si", "Si", "Si", "Si", "Si", "Si", "Si", "Si", "Si", "Si", "Si", "Si", "Ti", "Ti", "Ti", "Ti", "Ti", "Ti", "Ti", "Ti", "Ti", "Ti", "Ti", "Ti", "Si", "Si", "Si", "Si", "Si", "Si", "Si", "Si", "Si", "Si", "Si", "Si", "Ti", "Ti", "Ti", "Ti", "Ti", "Ti", "Ti", "Ti", "Ti", "Ti", "Ti", "Ti", "Si", "Si", "Si", "Si", "Si", "Si", "Bi", "Bi", "Bi", "Bi", "Bi", "Bi", "Bi", "Bi", "Bi", "Bi", "Bi", "Bi", "Bi", "Bi", "Bi", "Bi", "Bi", "Bi", "Bi", "Bi", "Bi", "Bi", "Bi", "Bi", "Bi", "Bi", "Bi", "Bi", "Bi", "Bi", "Bi", "Bi", "Bi", "Bi", "Bi", "Bi", "Bi", "Bi", "Bi", "Bi", "Bi", "Bi", "Bi", "Bi", "Bi", "Bi", "Bi", "Bi"], "positions_angstrom": [[-8.055, -9.215, 5.5], [-8.055, -4.233, 5.5], [-8.055, -14.197, 5.5], [-3.188, -8.224, 5.5], [-3.188, -3.242, 5.5], [-3.188, -13.206, 5.5], [-5.55, -9.362, 5.908], [-5.55, -4.381, 5.908], [-5.55, -14.344, 5.908], [-0.683, -8.076, 5.908], [-0.683, -3.094, 5.908], [-0.683, -13.058, 5.908], [-7.527, -6.827, 6.324], [-7.527, -1.845, 6.324], [-7.527, -11.809, 6.324], [-2.659, -5.629, 6.324], [-2.659, -0.648, 6.324], [-2.659, -10.611, 6.324], [-0.09, -5.647, 6.177], [-0.09, -0.666, 6.177], [-0.09, -10.629, 6.177], [-4.957, -6.809, 6.176], [-4.957, -1.827, 6.176], [-4.957, -11.791, 6.176], [-1.02, -9.289, 8.049], [-1.02, -4.307, 8.049], [-1.02, -14.27, 8.049], [-5.888, -8.148, 8.049], [-5.888, -3.167, 8.049], [-5.888, -13.13, 8.049], [-3.328, -8.11, 8.169], [-3.328, -3.128, 8.169], [-3.328, -13.092, 8.169], [-8.194, -9.326, 8.169], [-8.194, -4.345, 8.169], [-8.194, -14.308, 8.169], [-0.454, -6.833, 8.676], [-0.454, -1.851, 8.676], [-0.454, -11.814, 8.676], [-5.322, -5.622, 8.676], [-5.322, -0.64, 8.676], [-5.322, -10.604, 8.676], [-2.758, -5.704, 8.822], [-2.758, -0.722, 8.822], [-2.758, -10.685, 8.822], [-7.625, -6.751, 8.822], [-7.625, -1.769, 8.822], [-7.625, -11.733, 8.822], [-8.561, -8.208, 10.446], [-8.546, -3.233, 10.464], [-8.554, -13.197, 10.458], [-3.693, -9.218, 10.435], [-3.678, -4.237, 10.461], [-3.685, -14.2, 10.443], [-6.005, -8.107, 10.624], [-5.993, -3.123, 10.638], [-6.0, -13.088, 10.631], [-1.133, -9.328, 10.623], [-1.13, -4.346, 10.634], [-1.133, -14.313, 10.639], [-3.092, -6.825, 11.109], [-3.075, -1.842, 11.13], [-3.083, -11.811, 11.108], [-7.947, -5.623, 11.117], [-7.948, -0.646, 11.13], [-7.959, -10.61, 11.103], [-5.397, -5.673, 11.255], [-5.394, -0.688, 11.251], [-5.404, -10.656, 11.235], [-0.532, -6.752, 11.268], [-0.526, -1.807, 11.262], [-0.538, -11.763, 11.258], [-1.494, -8.144, 12.978], [-1.424, -3.19, 13.097], [-1.446, -13.128, 13.115], [-6.333, -9.293, 13.041], [-6.294, -4.308, 13.073], [-6.324, -14.264, 13.061], [-8.652, -8.148, 12.962], [-8.591, -3.149, 13.004], [-8.614, -13.099, 12.992], [-3.774, -9.302, 12.951], [-3.739, -4.326, 12.996], [-3.751, -14.295, 12.962], [-5.702, -6.886, 13.454], [-5.717, -1.854, 13.468], [-5.763, -11.832, 13.422], [-0.849, -5.652, 13.607], [-0.861, -0.618, 13.456], [-0.888, -10.551, 13.439], [-3.216, -6.762, 13.766], [-3.196, -1.738, 13.77], [-3.255, -11.71, 13.764], [-8.036, -5.805, 13.736], [-8.088, -0.733, 13.793], [-8.116, -10.65, 13.736], [-15.53, -23.076, 16.127], [-10.285, -23.691, 15.855], [-13.349, -19.321, 15.961], [-15.364, -15.902, 16.305], [-8.513, -18.98, 15.964], [-10.612, -15.566, 16.375], [-12.927, -26.711, 16.501], [-8.006, -27.162, 16.121], [-13.054, -23.926, 17.778], [-7.986, -24.526, 17.746], [-10.808, -20.813, 16.9], [-12.889, -16.966, 17.902], [-15.892, -20.375, 17.508], [-8.163, -16.586, 18.015], [-10.565, -27.966, 18.024], [-15.309, -28.187, 17.78], [-15.322, -25.176, 20.266], [-10.455, -25.176, 20.266], [-12.889, -21.44, 20.266], [-15.322, -17.704, 20.266], [-8.022, -21.44, 20.266], [-10.455, -17.704, 20.266], [-12.889, -13.967, 20.266], [-8.022, -13.967, 20.266], [-15.322, -22.685, 21.878], [-10.455, -22.685, 21.878], [-12.889, -18.949, 21.878], [-15.322, -15.213, 21.878], [-8.022, -18.949, 21.878], [-10.455, -15.213, 21.878], [-12.889, -26.422, 21.878], [-8.022, -26.422, 21.878], [-12.889, -23.931, 24.277], [-8.022, -23.931, 24.277], [-10.455, -20.194, 24.277], [-12.889, -16.458, 24.277], [-15.322, -20.194, 24.277], [-8.022, -16.458, 24.277], [-10.455, -27.667, 24.277], [-15.322, -27.667, 24.277], [-15.322, -25.176, 25.89], [-10.455, -25.176, 25.89], [-12.889, -21.44, 25.89], [-15.322, -17.704, 25.89], [-8.022, -21.44, 25.89], [-10.455, -17.704, 25.89], [-12.889, -13.967, 25.89], [-8.022, -13.967, 25.89]]}, "structure_relaxed_by_DFT": {"cell_angstrom": [[-9.734, 0.0, 0.0], [0.0, -14.945, 0.0], [0.0, 0.0, 31.39]], "elements": ["Si", "Si", "Si", "Si", "Si", "Si", "Ti", "Ti", "Ti", "Ti", "Ti", "Ti", "Ti", "Ti", "Ti", "Ti", "Ti", "Ti", "Si", "Si", "Si", "Si", "Si", "Si", "Si", "Si", "Si", "Si", "Si", "Si", "Ti", "Ti", "Ti", "Ti", "Ti", "Ti", "Ti", "Ti", "Ti", "Ti", "Ti", "Ti", "Si", "Si", "Si", "Si", "Si", "Si", "Si", "Si", "Si", "Si", "Si", "Si", "Ti", "Ti", "Ti", "Ti", "Ti", "Ti", "Ti", "Ti", "Ti", "Ti", "Ti", "Ti", "Si", "Si", "Si", "Si", "Si", "Si", "Si", "Si", "Si", "Si", "Si", "Si", "Ti", "Ti", "Ti", "Ti", "Ti", "Ti", "Ti", "Ti", "Ti", "Ti", "Ti", "Ti", "Si", "Si", "Si", "Si", "Si", "Si", "Bi", "Bi", "Bi", "Bi", "Bi", "Bi", "Bi", "Bi", "Bi", "Bi", "Bi", "Bi", "Bi", "Bi", "Bi", "Bi", "Bi", "Bi", "Bi", "Bi", "Bi", "Bi", "Bi", "Bi", "Bi", "Bi", "Bi", "Bi", "Bi", "Bi", "Bi", "Bi", "Bi", "Bi", "Bi", "Bi", "Bi", "Bi", "Bi", "Bi", "Bi", "Bi", "Bi", "Bi", "Bi", "Bi", "Bi", "Bi"], "positions_angstrom": [[-8.055, -9.215, 5.5], [-8.055, -4.233, 5.5], [-8.055, -14.197, 5.5], [-3.188, -8.224, 5.5], [-3.188, -3.242, 5.5], [-3.188, -13.206, 5.5], [-5.55, -9.362, 5.908], [-5.55, -4.381, 5.908], [-5.55, -14.344, 5.908], [-0.683, -8.076, 5.908], [-0.683, -3.094, 5.908], [-0.683, -13.058, 5.908], [-7.527, -6.827, 6.324], [-7.527, -1.845, 6.324], [-7.527, -11.809, 6.324], [-2.659, -5.629, 6.324], [-2.659, -0.648, 6.324], [-2.659, -10.611, 6.324], [-0.09, -5.647, 6.177], [-0.09, -0.666, 6.177], [-0.09, -10.629, 6.177], [-4.957, -6.809, 6.176], [-4.957, -1.827, 6.176], [-4.957, -11.791, 6.176], [-1.02, -9.289, 8.049], [-1.02, -4.307, 8.049], [-1.02, -14.27, 8.049], [-5.888, -8.148, 8.049], [-5.888, -3.167, 8.049], [-5.888, -13.13, 8.049], [-3.328, -8.11, 8.169], [-3.328, -3.128, 8.169], [-3.328, -13.092, 8.169], [-8.194, -9.326, 8.169], [-8.194, -4.345, 8.169], [-8.194, -14.308, 8.169], [-0.454, -6.833, 8.676], [-0.454, -1.851, 8.676], [-0.454, -11.814, 8.676], [-5.322, -5.622, 8.676], [-5.322, -0.64, 8.676], [-5.322, -10.604, 8.676], [-2.758, -5.704, 8.822], [-2.758, -0.722, 8.822], [-2.758, -10.685, 8.822], [-7.625, -6.751, 8.822], [-7.625, -1.769, 8.822], [-7.625, -11.733, 8.822], [-8.581, -8.195, 10.44], [-8.564, -3.224, 10.459], [-8.573, -13.187, 10.454], [-3.709, -9.221, 10.423], [-3.697, -4.24, 10.451], [-3.702, -14.209, 10.435], [-6.017, -8.1, 10.635], [-6.007, -3.115, 10.644], [-6.01, -13.079, 10.644], [-1.146, -9.323, 10.633], [-1.146, -4.344, 10.652], [-1.144, -14.316, 10.65], [-3.121, -6.824, 11.093], [-3.118, -1.844, 11.115], [-3.134, -11.81, 11.092], [-7.983, -5.615, 11.111], [-7.986, -0.638, 11.119], [-7.999, -10.599, 11.082], [-5.426, -5.66, 11.246], [-5.429, -0.672, 11.248], [-5.437, -10.635, 11.225], [-0.56, -6.758, 11.274], [-0.555, -1.818, 11.266], [-0.575, -11.774, 11.256], [-1.533, -8.143, 12.974], [-1.463, -3.18, 13.102], [-1.487, -13.125, 13.106], [-6.359, -9.287, 13.05], [-6.33, -4.312, 13.074], [-6.358, -14.261, 13.065], [-8.692, -8.15, 12.955], [-8.639, -3.148, 13.001], [-8.655, -13.093, 13.0], [-3.805, -9.307, 12.934], [-3.779, -4.325, 12.988], [-3.796, -14.287, 12.95], [-5.732, -6.882, 13.434], [-5.756, -1.852, 13.45], [-5.791, -11.832, 13.389], [-0.878, -5.644, 13.618], [-0.886, -0.612, 13.453], [-0.905, -10.538, 13.428], [-3.248, -6.754, 13.747], [-3.233, -1.727, 13.755], [-3.277, -11.693, 13.754], [-8.057, -5.822, 13.72], [-8.115, -0.743, 13.79], [-8.136, -10.656, 13.689], [-15.463, -23.03, 16.14], [-10.379, -23.63, 15.831], [-13.277, -19.295, 15.952], [-15.387, -15.892, 16.286], [-8.422, -19.016, 15.966], [-10.582, -15.565, 16.379], [-12.951, -26.748, 16.509], [-8.125, -27.087, 16.117], [-13.034, -23.993, 17.806], [-8.028, -24.419, 17.685], [-10.759, -20.764, 16.985], [-12.918, -16.908, 17.871], [-15.768, -20.326, 17.578], [-8.17, -16.627, 17.994], [-10.539, -27.953, 18.002], [-15.42, -28.164, 17.718], [-15.337, -25.205, 20.17], [-10.47, -25.205, 20.17], [-12.903, -21.469, 20.17], [-15.337, -17.733, 20.17], [-8.036, -21.469, 20.17], [-10.47, -17.733, 20.17], [-12.903, -13.996, 20.17], [-8.036, -13.996, 20.17], [-15.337, -22.714, 21.783], [-10.47, -22.714, 21.783], [-12.903, -18.978, 21.783], [-15.337, -15.242, 21.783], [-8.036, -18.978, 21.783], [-10.47, -15.242, 21.783], [-12.903, -26.451, 21.783], [-8.036, -26.451, 21.783], [-12.903, -23.96, 24.181], [-8.036, -23.96, 24.181], [-10.47, -20.224, 24.181], [-12.903, -16.487, 24.181], [-15.337, -20.224, 24.181], [-8.036, -16.487, 24.181], [-10.47, -27.696, 24.181], [-15.337, -27.696, 24.181], [-15.337, -25.205, 25.794], [-10.47, -25.205, 25.794], [-12.903, -21.469, 25.794], [-15.337, -17.733, 25.794], [-8.036, -21.469, 25.794], [-10.47, -17.733, 25.794], [-12.903, -13.996, 25.794], [-8.036, -13.996, 25.794]]}, "work_of_adhesion_is_capped": "The calculated work to part is larger than the metal's own work of cohesion, so the work of adhesion is the latter. The work to part is the interface's, and a margin of under about 0.1 J/m² doesn't settle which would break first.", "run_times": ["search of a film's placings with PET-MAD (144 atoms): 77 s on 16 vCPUs (AMD EPYC).", "r²SCAN+rVV10 relaxation of a slab, 5 runs (48 to 144 atoms): 37 to 1,058 s each on 16 vCPUs (AMD EPYC, Intel Xeon)."]}